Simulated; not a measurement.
{"formula": "Sc4Ni5Zn", "space_group": "P4/mmm", "property": "optical response and colour of a metal", "method": {"name": "r²SCAN", "program": "dft", "known_error": "In our tests on 21 metals, its reflectance near 633 nm missed the measured one by 4 percentage points in the median, but by 19 to 28 in copper, TiN and AuAl₂, and in an earlier test by 38 in VN."}, "notes": ["The spectrum is that of independent particles, without local fields or spin–orbit coupling. The free electrons' damping isn't calculated, but taken as 0.1 eV. The transitions between bands are smeared by 0.1 eV, and their lifetimes, which would smooth peaks and dips, are left out.", "A reflectance is a flat surface's at normal incidence, and the colour is that of its mirror reflection in daylight. They and ε are means over polarisations. The film is free-standing and has that mean ε, and the sunlight is AM1.5G. The sphere is far smaller than the wavelength, and a value for a range is a mean over photon energy. The dip is the lowest clear local minimum from 390 to 750 nm, and its place is only rough.", "The lowest plasmon is taken as the first energy at which ε₁ rises through zero with an ε₂ under 2, or under 5 if that zero is sharp. The strongest peak of energy loss can lie far higher. Over 8 eV ε₁ often grazes zero, so the plasmon can be many eV wide, and another zero could have counted. Its energy hasn't been tested against measurement."], "values": {"unscreened_plasma_energy_of_free_electrons_eV": 5.23, "least_unscreened_plasma_energy_over_polarisations_eV": 4.37, "polarisation_of_plasmon_and_onset": "across c", "lowest_plasmon_eV": 13.12, "interband_onset_eV": null, "reflectance_percent": {"450 nm": 40, "550 nm": 39, "633 nm": 45, "650 nm": 46}, "permittivity_at_633_nm": {"ε1": -1.4, "ε2": 9.6}, "dip_in_reflectance": {"wavelength_nm": 480, "reflectance_percent": 38}, "interband_ε2": {"0.5 eV": 82, "0.75 eV": 32, "1 eV": 17, "1.25 eV": 14, "1.5 eV": 10, "2 eV": 9.1, "3 eV": 12, "5 eV": 10}, "plasmonic_quality_−ε1/ε2_at_633_nm": 0.14, "colour_CIELAB": {"L*": 69, "a*": 4, "b*": 0, "C*": 4}, "sunlight_absorbed_by_an_opaque_piece_percent": 41, "daylight_through_a_10_nm_film_percent": 41, "width_of_hyperbolic_range_eV": 0.0, "absorption_of_a_small_sphere_in_water_um2_per_um3": {"400 to 700 nm": 19, "700 to 1350 nm": 8.2}, "mean_interband_ε2_from_800_to_2500_nm": 25}, "structure": {"cell": {"a": 3.118, "c": 15.194}, "sites": [["Sc", "2g", 0, 0, 0.1051], ["Sc", "2g", 0, 0, 0.3142], ["Ni", "1c", 0.5, 0.5, 0], ["Ni", "2h", 0.5, 0.5, 0.2115], ["Ni", "2h", 0.5, 0.5, 0.417], ["Zn", "1b", 0, 0, 0.5]], "relaxed_in": "r²SCAN", "starting_structure": "a calculated one from the Alexandria database"}, "ground_state": {"method": "r²SCAN", "program": "dft", "energy_above_hull_meV_per_atom": 65, "magnetic_order": "none"}, "notes_on_the_results": {"notes": ["The free electrons' plasma energy is 5.23 eV (5.6 across c and 4.4 along c). The plasmon is given for light polarised across c, where the crystal conducts best. That polarisation's ε₁ first rises through zero at 2.08 eV, but with an ε₂ of 9.2 that is too damped to count as a plasmon. The lowest zero that is sharp, or has little loss, is the plasmon at 13.12 eV.", "Up to 8 eV, the mean ε₂ of the transitions between bands has a local peak of 14 at 3.6 eV. For light polarised across c, the ε₂ of the transitions between bands is already over 1 at 0.3 eV, the lowest energy that is looked at, so no onset is given. A clear window, in which it stays under 1 just above the plasmon, is looked for only where the plasmon lies under 5 eV.", "At 633 nm, depending on the polarisation, it reflects 46% across c and 42% along c, a contrast of 4 points.", "The absorption of a small sphere of it in water has no strong, clear peak between 0.5 and 5 eV, but rises to 53 μm² per μm³ by 5 eV. The sphere's plasmon needs ε₁ near −3.5 and a small ε₂.", "From 3.71 eV to 4.04 eV, ε₁ is negative for one polarisation and positive for another. But to count as hyperbolic it has to be larger in size than ε₂ in both, and no such range is 0.05 eV wide. Within that stretch it comes nearest at 3.80 eV, where ε is −0.56 + 13i across c and 1.5 + 11i along c."]}, "run_times": {"this_property": ["r²SCAN single point with independent-particle optics (10 atoms, 392 k-points, 167 bands, k·p interpolation between the k-points): 1.9 min on 4 vCPUs (AMD EPYC)."]}}